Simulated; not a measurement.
{"series": "Capture at the levels of Mg_Hf–Sc_Hf in monoclinic HfO₂", "what_changes": "the charge", "about": "These values are gathered from the members' own records, and the series may have further members that aren't given here. A pair of members is compared in the methods that have both. The methods disagree on it if two put it in opposite orders, each by more than any stated margin, and it's otherwise too close to tell if one is within that margin. Signs are counted likewise. A percentage is null where the mean size is within the margin. Agreement between methods doesn't show that they're right.", "quantities": [{"quantity": "the level above the valence band, in eV", "methods_and_checks": ["DFT, in supercells of 120 to 224 sites, with the screened hybrid HSE06, r²SCAN with 1/ε∞ of exact exchange (DD-r²SCAN), the middle-range hybrid HISS and plain r²SCAN. Each has its own band edges and its own curves, along the line between the two charges' minima. A small v is a vacancy. HSE06's levels passed their lab check, missing 55 measured ones, mostly in Si, Ge and GaN, by 0.13 eV on average (10% of the gap), while HISS's and r²SCAN's failed it. HSE06's differences within a host missed by 0.14 eV, nearly their own mean size, its only three in oxides were about 0.4 eV too shallow, and no gate oxide or silicon nitride was checked."], "members": [{"member": "(+2/+1)", "note": "Its own record has further notes.", "HSE06": 0.38, "DD-r²SCAN": 0.9, "HISS": 0.96}, {"member": "(+1/0)", "note": "Its own record has further notes.", "HSE06": 0.48, "DD-r²SCAN": 0.96, "HISS": 0.98}, {"member": "(0/-1)", "DD-r²SCAN": 1.38, "HISS": 1.43, "r²SCAN": 0.34}, {"member": "(-2/-3)", "note": "-2 is never the stable charge. Its own record has further notes.", "DD-r²SCAN": 2.06, "HISS": 2.16, "r²SCAN": 0.8}]}, {"quantity": "the mean of the two charges' relaxation energies, in eV", "methods_and_checks": ["DFT, in supercells of 120 to 224 sites, with the screened hybrid HSE06, r²SCAN with 1/ε∞ of exact exchange (DD-r²SCAN), the middle-range hybrid HISS and plain r²SCAN. Each has its own band edges and its own curves, along the line between the two charges' minima. A small v is a vacancy. These missed their lab check: 20 in HSE06, mostly in GaN, were too large by 0.17 eV on average (53% of their mean), as an offset and not a factor, though changes within a host were good to 28%."], "members": [{"member": "(+2/+1)", "note": "Its own record has further notes."}, {"member": "(+1/0)", "note": "Its own record has further notes. HSE06's, DD-r²SCAN's and HISS's rest on an extended curve.", "HSE06": 1.14, "DD-r²SCAN": 1.31, "HISS": 1.46}, {"member": "(0/-1)", "note": "HSE06's, DD-r²SCAN's, HISS's and r²SCAN's rest on an extended curve.", "DD-r²SCAN": 1.46, "HISS": 1.64, "r²SCAN": 0.92}, {"member": "(-2/-3)", "note": "-2 is never the stable charge. Its own record has further notes. HSE06's and r²SCAN's rest on an extended curve.", "HSE06": 1.35, "DD-r²SCAN": 1.44, "HISS": 1.56, "r²SCAN": 1.01}]}, {"quantity": "the classical barrier to capturing an electron, in eV, where the level is in the gap and the curves give one under 2.5", "methods_and_checks": ["DFT, in supercells of 120 to 224 sites, with the screened hybrid HSE06, r²SCAN with 1/ε∞ of exact exchange (DD-r²SCAN), the middle-range hybrid HISS and plain r²SCAN. Each has its own band edges and its own curves, along the line between the two charges' minima. A small v is a vacancy. These missed their lab check: half of 16 in HSE06 were 0.12 to 2.3 eV where the measured activation energy is under 0.09, so a high one doesn't show that the real capture is slow."], "members": [{"member": "(+2/+1)", "note": "Its own record has further notes."}, {"member": "(+1/0)", "note": "Its own record has further notes. HSE06's is over 2.5."}, {"member": "(0/-1)"}, {"member": "(-2/-3)", "note": "-2 is never the stable charge. Its own record has further notes."}]}, {"quantity": "the classical barrier to capturing a hole, in eV, where the level is in the gap and the curves give one under 2.5", "methods_and_checks": ["DFT, in supercells of 120 to 224 sites, with the screened hybrid HSE06, r²SCAN with 1/ε∞ of exact exchange (DD-r²SCAN), the middle-range hybrid HISS and plain r²SCAN. Each has its own band edges and its own curves, along the line between the two charges' minima. A small v is a vacancy. These missed their lab check: half of 16 in HSE06 were 0.12 to 2.3 eV where the measured activation energy is under 0.09, so a high one doesn't show that the real capture is slow."], "members": [{"member": "(+2/+1)", "note": "Its own record has further notes."}, {"member": "(+1/0)", "note": "Its own record has further notes. HSE06's, DD-r²SCAN's and HISS's rest on an extended curve.", "HSE06": 0.08, "DD-r²SCAN": 0.02, "HISS": 0.04}, {"member": "(0/-1)", "note": "HSE06's, DD-r²SCAN's, HISS's and r²SCAN's rest on an extended curve.", "HSE06": 0.01, "DD-r²SCAN": 0.0, "HISS": 0.0, "r²SCAN": 0.05}, {"member": "(-2/-3)", "note": "-2 is never the stable charge. Its own record has further notes. HSE06's, DD-r²SCAN's, HISS's and r²SCAN's rest on an extended curve.", "HSE06": 0.02, "DD-r²SCAN": 0.08, "HISS": 0.07, "r²SCAN": 0.0}], "agreement": {"margin": 0.03, "all methods": {"on_each_member's_sign": {"agree": 0, "disagree": 0}, "on_each_pair's_order": {"agree": 0}}, "DD-r²SCAN against HSE06": {"on_each_member's_sign": {"agree": 0, "disagree": 0}, "on_each_pair's_order": {"agree": 0}, "mean_difference": -0.00333, "mean_absolute_difference_as_percent_of_the_mean_size": 118.2, "mean_absolute_difference_in_changes_between_members_as_percent_of_their_mean_size": 171.4}, "HISS against HSE06": {"on_each_member's_sign": {"disagree": 0}, "on_each_pair's_order": {"disagree": 0}, "mean_difference": 0.0, "mean_absolute_difference_as_percent_of_the_mean_size": 90.9, "mean_absolute_difference_in_changes_between_members_as_percent_of_their_mean_size": 128.6}, "r²SCAN against HSE06": {"on_each_member's_sign": {"agree": 0, "disagree": 0}, "on_each_pair's_order": {"agree": 0, "disagree": 0}, "mean_difference": 0.01, "mean_absolute_difference_as_percent_of_the_mean_size": null, "mean_absolute_difference_in_changes_between_members_as_percent_of_their_mean_size": null}}}]}